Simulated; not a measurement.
{"material": "amorphous Be₂In₂O₅ on GaN", "family": "amorphous insulators on GaN and silicon carbide", "design": {"channel": "GaN", "host": "In", "guest": "Be", "share": 0.5, "nitrogen": 0}, "what": "one periodic stack of amorphous Be₂In₂O₅ and GaN(0001), with two interfaces", "formula": "Be30Ga120In30H18N120O84", "method": "Quenched from the melt with the learned potential PET-MAD, and partly relaxed in r²SCAN with the channel's inner planes held. The barriers use this stack's line-up, HSE06 edges for the channel, and dielectric-dependent PBE0 edges for the vibrating glass. The channel is two mirrored halves, whose backs are capped with hydrogen and face each other across a gap.", "check_against_measurements": {"summary": "Barriers for holes were compared with 18 photoemission values from three groups, mostly of simple oxides on GaN. A change of insulator within one group's values was 0.63 eV off, against 1.03 eV for predicting no change, but among the metal oxides alone it was hardly better than predicting no change. Barriers for electrons failed the same check (1.6 eV off, no better than no change), and oxynitrides, the interface's own dipole and the other properties are unchecked.", "properties": {"barrier for holes": {"bar": "missed, with an error in a change of 0.63 eV, where 0.5 was allowed and predicting no change gives 1.03", "least_change_taken_as_resolved": "0.65 eV"}}, "failed": {"barrier for electrons": "an error in a change of 1.63 eV, against a bar of 0.50 and 1.60 for predicting no change"}}, "known_limit": "Against 12 measured cases on GaN and SiC, ten of this method's conduction edges were within about 0.8 eV, as often high as low. MgO's was about 3 eV too low, and that of an oxide of Al and Ti 1.5 eV too high. So a change in the barrier for electrons between insulators was no better than predicting none.", "caveats": ["By our own rule, a cell is partly crystallised if its cations' strongest Bragg peak is over half a perfect crystal's. Glassy ones have 0.15 to 0.4 of it, and some lie between.", "The hybrid's gaps of these glasses can miss those of real films by about 2 eV either way. Silica's is 9.9 eV against a measured 8.9 (Afanas'ev and Stesmans, 2000), and MgO's barriers on GaN are 2.3 eV for holes and 0.1 for electrons, against a measured 1.2 and 2.8 (Supardan and colleagues, 2019)."], "quench_ps": 14.1, "partly_crystallised": false, "strongest_bragg_peak_of_the_cations": 0.155, "barriers_ev": {"electrons": -0.564, "holes": 1.323}, "r2scan_gap_at_one_k_point_ev": 2.072, "largest_force_left_ev_angstrom": 0.054, "structure_from_learned_potential": {"lattice_angstrom": [[9.567, 5.524, 0.0], [-9.567, 5.524, 0.0], [0.0, 0.0, 45.953]], "sites_fractional": [["Ga", 0.9945, 0.5009, 0.6106], ["Ga", 0.1609, 0.8306, 0.6083], ["Ga", 0.9953, 0.0015, 0.6096], ["Ga", 0.1625, 0.3361, 0.6106], ["Ga", 0.329, 0.6692, 0.6099], ["Ga", 0.3345, 0.1665, 0.6105], ["Ga", 0.4944, 0.5036, 0.6109], ["Ga", 0.6643, 0.8402, 0.6107], ["Ga", 0.4966, 0.9982, 0.61], ["Ga", 0.661, 0.3305, 0.6114], ["Ga", 0.8238, 0.6649, 0.612], ["Ga", 0.8333, 0.1721, 0.6112], ["N", 0.1606, 0.6643, 0.5958], ["N", 0.3297, 0.9979, 0.5958], ["N", 0.1669, 0.1685, 0.5976], ["N", 0.3289, 0.5016, 0.5966], ["N", 0.4965, 0.8333, 0.596], ["N", 0.4979, 0.3366, 0.5974], ["N", 0.6629, 0.6711, 0.5973], ["N", 0.8321, 0.0055, 0.5963], ["N", 0.6637, 0.1657, 0.5966], ["N", 0.825, 0.5, 0.5971], ["N", 0.9922, 0.8308, 0.5971], ["N", 0.9984, 0.3372, 0.5958], ["Ga", 0.1657, 0.6656, 0.5537], ["Ga", 0.3334, 0.9999, 0.5538], ["Ga", 0.1671, 0.1672, 0.5545], ["Ga", 0.3327, 0.5001, 0.5542], ["Ga", 0.4998, 0.8334, 0.5539], ["Ga", 0.5003, 0.334, 0.5545], ["Ga", 0.6665, 0.6674, 0.5546], ["Ga", 0.833, 0.0012, 0.5541], ["Ga", 0.6668, 0.1667, 0.5543], ["Ga", 0.8321, 0.5, 0.5546], ["Ga", 0.9983, 0.8324, 0.5542], ["Ga", 0.9998, 0.3339, 0.554], ["N", 0.0, 0.5, 0.5401], ["N", 0.1667, 0.8333, 0.5401], ["N", 0.0, 0.0, 0.5401], ["N", 0.1667, 0.3333, 0.5401], ["N", 0.3333, 0.6667, 0.5401], ["N", 0.3333, 0.1667, 0.5401], ["N", 0.5, 0.5, 0.5401], ["N", 0.6667, 0.8333, 0.5401], ["N", 0.5, 0.0, 0.5401], ["N", 0.6667, 0.3333, 0.5401], ["N", 0.8333, 0.6667, 0.5401], ["N", 0.8333, 0.1667, 0.5401], ["Ga", 0.0, 0.5, 0.4975], ["Ga", 0.1667, 0.8333, 0.4975], ["Ga", 0.0, 0.0, 0.4975], ["Ga", 0.1667, 0.3333, 0.4975], ["Ga", 0.3333, 0.6667, 0.4975], ["Ga", 0.3333, 0.1667, 0.4975], ["Ga", 0.5, 0.5, 0.4975], ["Ga", 0.6667, 0.8333, 0.4975], ["Ga", 0.5, 0.0, 0.4975], ["Ga", 0.6667, 0.3333, 0.4975], ["Ga", 0.8333, 0.6667, 0.4975], ["Ga", 0.8333, 0.1667, 0.4975], ["N", 0.1667, 0.6667, 0.4836], ["N", 0.3333, 1.0, 0.4836], ["N", 0.1667, 0.1667, 0.4836], ["N", 0.3333, 0.5, 0.4836], ["N", 0.5, 0.8333, 0.4836], ["N", 0.5, 0.3333, 0.4836], ["N", 0.6667, 0.6667, 0.4836], ["N", 0.8333, 1.0, 0.4836], ["N", 0.6667, 0.1667, 0.4836], ["N", 0.8333, 0.5, 0.4836], ["N", 0.0, 0.8333, 0.4836], ["N", 1.0, 0.3333, 0.4836], ["Ga", 0.1667, 0.6667, 0.441], ["Ga", 0.3333, 1.0, 0.441], ["Ga", 0.1667, 0.1667, 0.441], ["Ga", 0.3333, 0.5, 0.441], ["Ga", 0.5, 0.8333, 0.441], ["Ga", 0.5, 0.3333, 0.441], ["Ga", 0.6667, 0.6667, 0.441], ["Ga", 0.8333, 1.0, 0.441], ["Ga", 0.6667, 0.1667, 0.441], ["Ga", 0.8333, 0.5, 0.441], ["Ga", 0.0, 0.8333, 0.441], ["Ga", 1.0, 0.3333, 0.441], ["N", 0.0, 0.5, 0.4271], ["N", 0.1667, 0.8333, 0.4271], ["N", 0.0, 0.0, 0.4271], ["N", 0.1667, 0.3333, 0.4271], ["N", 0.3333, 0.6667, 0.4271], ["N", 0.3333, 0.1667, 0.4271], ["N", 0.5, 0.5, 0.4271], ["N", 0.6667, 0.8333, 0.4271], ["N", 0.5, 0.0, 0.4271], ["N", 0.6667, 0.3333, 0.4271], ["N", 0.8333, 0.6667, 0.4271], ["N", 0.8333, 0.1667, 0.4271], ["Ga", 0.0, 0.5, 0.3845], ["Ga", 0.1667, 0.8333, 0.3845], ["Ga", 0.0, 0.0, 0.3845], ["Ga", 0.1667, 0.3333, 0.3845], ["Ga", 0.3333, 0.6667, 0.3845], ["Ga", 0.3333, 0.1667, 0.3845], ["Ga", 0.5, 0.5, 0.3845], ["Ga", 0.6667, 0.8333, 0.3845], ["Ga", 0.5, 0.0, 0.3845], ["Ga", 0.6667, 0.3333, 0.3845], ["Ga", 0.8333, 0.6667, 0.3845], ["Ga", 0.8333, 0.1667, 0.3845], ["N", 0.1667, 0.6667, 0.3706], ["N", 0.3333, 1.0, 0.3706], ["N", 0.1667, 0.1667, 0.3706], ["N", 0.3333, 0.5, 0.3706], ["N", 0.5, 0.8333, 0.3706], ["N", 0.5, 0.3333, 0.3706], ["N", 0.6667, 0.6667, 0.3706], ["N", 0.8333, 1.0, 0.3706], ["N", 0.6667, 0.1667, 0.3706], ["N", 0.8333, 0.5, 0.3706], ["N", 0.0, 0.8333, 0.3706], ["N", 1.0, 0.3333, 0.3706], ["H", 0.3333, 1.0, 0.3484], ["H", 0.1667, 0.1667, 0.3484], ["H", 0.3333, 0.5, 0.3484], ["H", 0.5, 0.8333, 0.3484], ["H", 0.6667, 0.6667, 0.3484], ["H", 0.6667, 0.1667, 0.3484], ["H", 0.8333, 0.5, 0.3484], ["H", 0.0, 0.8333, 0.3484], ["H", 1.0, 0.3333, 0.3484], ["Ga", 0.0037, 0.5013, 0.0015], ["Ga", 0.1659, 0.8273, 0.9999], ["Ga", 0.9996, 0.9944, 0.9989], ["Ga", 0.1689, 0.3289, 0.9998], ["Ga", 0.3267, 0.6591, 0.0017], ["Ga", 0.3334, 0.1549, 0.998], ["Ga", 0.5005, 0.495, 0.9995], ["Ga", 0.6649, 0.8256, 0.9991], ["Ga", 0.4987, 0.9863, 0.0019], ["Ga", 0.6707, 0.3332, 0.0011], ["Ga", 0.8341, 0.6631, 0.9984], ["Ga", 0.8361, 0.1666, 0.9973], ["N", 0.1657, 0.665, 0.0161], ["N", 0.334, 0.9929, 0.0143], ["N", 0.169, 0.1595, 0.013], ["N", 0.3342, 0.4952, 0.014], ["N", 0.4994, 0.8223, 0.0149], ["N", 0.4981, 0.3245, 0.0131], ["N", 0.6673, 0.6613, 0.0138], ["N", 0.8318, 0.9976, 0.0123], ["N", 0.6673, 0.1624, 0.0128], ["N", 0.834, 0.4985, 0.0142], ["N", 0.9991, 0.8288, 0.0134], ["N", 0.0014, 0.3308, 0.0136], ["Ga", 0.1667, 0.667, 0.0573], ["Ga", 0.333, 0.9993, 0.0564], ["Ga", 0.1672, 0.1653, 0.0557], ["Ga", 0.3336, 0.4992, 0.0563], ["Ga", 0.5003, 0.8316, 0.0568], ["Ga", 0.4991, 0.3317, 0.0559], ["Ga", 0.667, 0.6661, 0.056], ["Ga", 0.8331, 0.9999, 0.0554], ["Ga", 0.6675, 0.1663, 0.056], ["Ga", 0.8336, 0.5007, 0.0565], ["Ga", 0.9998, 0.8326, 0.0559], ["Ga", 0.0001, 0.3327, 0.056], ["N", 0.0, 0.5, 0.0704], ["N", 0.1667, 0.8333, 0.0704], ["N", 0.0, 0.0, 0.0704], ["N", 0.1667, 0.3333, 0.0704], ["N", 0.3333, 0.6667, 0.0704], ["N", 0.3333, 0.1667, 0.0704], ["N", 0.5, 0.5, 0.0704], ["N", 0.6667, 0.8333, 0.0704], ["N", 0.5, 0.0, 0.0704], ["N", 0.6667, 0.3333, 0.0704], ["N", 0.8333, 0.6667, 0.0704], ["N", 0.8333, 0.1667, 0.0704], ["Ga", 0.0, 0.5, 0.113], ["Ga", 0.1667, 0.8333, 0.113], ["Ga", 0.0, 0.0, 0.113], ["Ga", 0.1667, 0.3333, 0.113], ["Ga", 0.3333, 0.6667, 0.113], ["Ga", 0.3333, 0.1667, 0.113], ["Ga", 0.5, 0.5, 0.113], ["Ga", 0.6667, 0.8333, 0.113], ["Ga", 0.5, 0.0, 0.113], ["Ga", 0.6667, 0.3333, 0.113], ["Ga", 0.8333, 0.6667, 0.113], ["Ga", 0.8333, 0.1667, 0.113], ["N", 0.1667, 0.6667, 0.127], ["N", 0.3333, 1.0, 0.127], ["N", 0.1667, 0.1667, 0.127], ["N", 0.3333, 0.5, 0.127], ["N", 0.5, 0.8333, 0.127], ["N", 0.5, 0.3333, 0.127], ["N", 0.6667, 0.6667, 0.127], ["N", 0.8333, 1.0, 0.127], ["N", 0.6667, 0.1667, 0.127], ["N", 0.8333, 0.5, 0.127], ["N", 0.0, 0.8333, 0.127], ["N", 1.0, 0.3333, 0.127], ["Ga", 0.1667, 0.6667, 0.1696], ["Ga", 0.3333, 1.0, 0.1696], ["Ga", 0.1667, 0.1667, 0.1696], ["Ga", 0.3333, 0.5, 0.1696], ["Ga", 0.5, 0.8333, 0.1696], ["Ga", 0.5, 0.3333, 0.1696], ["Ga", 0.6667, 0.6667, 0.1696], ["Ga", 0.8333, 1.0, 0.1696], ["Ga", 0.6667, 0.1667, 0.1696], ["Ga", 0.8333, 0.5, 0.1696], ["Ga", 0.0, 0.8333, 0.1696], ["Ga", 1.0, 0.3333, 0.1696], ["N", 0.0, 0.5, 0.1835], ["N", 0.1667, 0.8333, 0.1835], ["N", 0.0, 0.0, 0.1835], ["N", 0.1667, 0.3333, 0.1835], ["N", 0.3333, 0.6667, 0.1835], ["N", 0.3333, 0.1667, 0.1835], ["N", 0.5, 0.5, 0.1835], ["N", 0.6667, 0.8333, 0.1835], ["N", 0.5, 0.0, 0.1835], ["N", 0.6667, 0.3333, 0.1835], ["N", 0.8333, 0.6667, 0.1835], ["N", 0.8333, 0.1667, 0.1835], ["Ga", 0.0, 0.5, 0.2261], ["Ga", 0.1667, 0.8333, 0.2261], ["Ga", 0.0, 0.0, 0.2261], ["Ga", 0.1667, 0.3333, 0.2261], ["Ga", 0.3333, 0.6667, 0.2261], ["Ga", 0.3333, 0.1667, 0.2261], ["Ga", 0.5, 0.5, 0.2261], ["Ga", 0.6667, 0.8333, 0.2261], ["Ga", 0.5, 0.0, 0.2261], ["Ga", 0.6667, 0.3333, 0.2261], ["Ga", 0.8333, 0.6667, 0.2261], ["Ga", 0.8333, 0.1667, 0.2261], ["N", 0.1667, 0.6667, 0.24], ["N", 0.3333, 1.0, 0.24], ["N", 0.1667, 0.1667, 0.24], ["N", 0.3333, 0.5, 0.24], ["N", 0.5, 0.8333, 0.24], ["N", 0.5, 0.3333, 0.24], ["N", 0.6667, 0.6667, 0.24], ["N", 0.8333, 1.0, 0.24], ["N", 0.6667, 0.1667, 0.24], ["N", 0.8333, 0.5, 0.24], ["N", 0.0, 0.8333, 0.24], ["N", 1.0, 0.3333, 0.24], ["H", 0.3333, 1.0, 0.2622], ["H", 0.1667, 0.1667, 0.2622], ["H", 0.3333, 0.5, 0.2622], ["H", 0.5, 0.8333, 0.2622], ["H", 0.6667, 0.6667, 0.2622], ["H", 0.6667, 0.1667, 0.2622], ["H", 0.8333, 0.5, 0.2622], ["H", 0.0, 0.8333, 0.2622], ["H", 1.0, 0.3333, 0.2622], ["O", 0.7358, 0.2152, 0.8107], ["O", 0.1864, 0.1969, 0.9081], ["O", 0.0995, 0.3956, 0.7567], ["Be", 0.6965, 0.6002, 0.8206], ["Be", 0.4986, 0.1376, 0.6616], ["O", 0.0642, 0.3772, 0.9101], ["In", 0.8674, 0.4494, 0.8044], ["O", 0.5515, 0.8906, 0.6987], ["O", 0.1957, 0.5484, 0.7051], ["In", 0.5415, 0.596, 0.8833], ["O", 0.1534, 0.3474, 0.6507], ["O", 0.8065, 0.3688, 0.694], ["O", 0.9691, 0.7988, 0.7526], ["O", 0.1173, 0.0349, 0.808], ["O", 0.616, 0.1461, 0.9041], ["O", 0.3138, 0.3157, 0.8107], ["O", 0.5299, 0.0098, 0.8481], ["Be", 0.2732, 0.7861, 0.6635], ["Be", 0.6016, 0.1601, 0.8317], ["In", 0.0269, 0.3185, 0.8658], ["In", 0.4653, 0.3038, 0.8381], ["In", 0.2971, 0.5505, 0.7446], ["O", 0.6709, 0.4551, 0.8034], ["O", 0.7471, 0.67, 0.9003], ["O", 0.5373, 0.0121, 0.757], ["O", 0.8013, 0.9204, 0.7197], ["Be", 0.8265, 0.3375, 0.6614], ["O", 0.7505, 0.9365, 0.8404], ["In", 0.2768, 0.0543, 0.7802], ["Be", 0.1599, 0.6711, 0.9484], ["In", 0.3388, 0.5145, 0.8244], ["In", 0.4273, 0.0661, 0.8801], ["O", 0.6918, 0.3401, 0.9593], ["In", 0.7745, 0.7737, 0.7577], ["O", 0.5715, 0.7769, 0.7487], ["In", 0.712, 0.0072, 0.8809], ["In", 0.0138, 0.1607, 0.9342], ["In", 0.6174, 0.2134, 0.7711], ["In", 0.5106, 0.4363, 0.7763], ["In", 0.3991, 0.27, 0.7107], ["In", 0.419, 0.9558, 0.72], ["O", 0.0115, 0.8509, 0.6966], ["In", 0.8255, 0.8298, 0.9346], ["In", 0.6718, 0.495, 0.9332], ["In", 0.8897, 0.6047, 0.8738], ["Be", 0.6218, 0.8172, 0.7151], ["O", 0.8169, 0.2168, 0.8694], ["Be", 0.1864, 0.6808, 0.7188], ["O", 0.3227, 0.6879, 0.6499], ["O", 0.649, 0.8012, 0.9587], ["O", 0.2948, 0.6595, 0.9624], ["O", 0.8238, 0.6619, 0.9581], ["Be", 0.202, 0.5339, 0.9059], ["O", 0.6709, 0.7145, 0.8003], ["O", 0.3065, 0.1379, 0.8621], ["Be", 0.7172, 0.2779, 0.8821], ["In", 0.3361, 0.3717, 0.9308], ["O", 0.3577, 0.1419, 0.65], ["O", 0.2363, 0.9805, 0.7371], ["O", 0.0195, 0.5404, 0.9624], ["In", 0.1677, 0.0073, 0.6703], ["In", 0.9036, 0.3807, 0.9352], ["O", 0.6753, 0.8829, 0.6499], ["O", 0.2178, 0.8551, 0.8006], ["O", 0.1942, 0.1694, 0.6987], ["O", 0.4013, 0.4703, 0.7164], ["O", 0.1667, 0.6532, 0.9129], ["O", 0.2116, 0.4998, 0.8592], ["O", 0.9883, 0.5107, 0.8444], ["Be", 0.6266, 0.8081, 0.8248], ["Be", 0.6536, 0.3329, 0.6875], ["O", 0.5987, 0.4414, 0.6925], ["O", 0.0119, 0.6169, 0.7806], ["O", 0.039, 0.2289, 0.8022], ["O", 0.8652, 0.2223, 0.6501], ["O", 0.51, 0.9651, 0.962], ["Be", 0.6073, 0.9237, 0.7665], ["O", 0.7774, 0.0036, 0.7696], ["O", 0.8135, 0.3585, 0.7598], ["Be", 0.0612, 0.2546, 0.7691], ["O", 0.1568, 0.8166, 0.6488], ["O", 0.9937, 0.0001, 0.6498], ["O", 0.4153, 0.5591, 0.7812], ["O", 0.6351, 0.6879, 0.6954], ["O", 0.2338, 0.635, 0.8111], ["In", 0.4691, 0.7771, 0.9389], ["O", 0.5044, 0.403, 0.9028], ["Be", 0.5801, 0.5505, 0.7154], ["O", 0.2563, 0.7165, 0.7516], ["O", 0.1739, 0.3168, 0.9605], ["In", 0.8332, 0.0943, 0.8111], ["Be", 0.1625, 0.6005, 0.8437], ["In", 0.8252, 0.861, 0.6765], ["Be", 0.9802, 0.663, 0.752], ["Be", 0.5722, 0.919, 0.6662], ["O", 0.6512, 0.2877, 0.6512], ["O", 0.2973, 0.9316, 0.9111], ["O", 0.5026, 0.4736, 0.9601], ["O", 0.7995, 0.4278, 0.9014], ["O", 0.4887, 0.524, 0.6506], ["O", 0.5069, 0.1641, 0.6968], ["O", 0.8564, 0.9989, 0.9083], ["O", 0.1739, 0.8203, 0.9598], ["In", 0.9645, 0.6475, 0.678], ["Be", 0.1756, 0.6914, 0.7835], ["O", 0.4915, 0.7133, 0.8471], ["O", 0.4431, 0.247, 0.7551], ["O", 0.5453, 0.8454, 0.7983], ["In", 0.0573, 0.8497, 0.8302], ["O", 0.5314, 0.8323, 0.8964], ["In", 0.3859, 0.8548, 0.8205], ["Be", 0.2009, 0.7836, 0.8919], ["In", 0.9563, 0.3909, 0.7251], ["O", 0.1038, 0.1876, 0.8532], ["O", 0.9922, 0.987, 0.9588], ["O", 0.6163, 0.2693, 0.8563], ["O", 0.5487, 0.52, 0.8417], ["Be", 0.0784, 0.887, 0.7289], ["Be", 0.1942, 0.1669, 0.8762], ["Be", 0.6237, 0.5706, 0.6701], ["O", 0.2569, 0.8067, 0.6959], ["O", 0.6516, 0.5665, 0.7454], ["Be", 0.0815, 0.191, 0.7144], ["O", 0.2866, 0.7627, 0.8632], ["O", 0.794, 0.6586, 0.654], ["O", 0.999, 0.2495, 0.6993], ["O", 0.3436, 0.1118, 0.9573], ["Be", 0.4236, 0.7616, 0.8713], ["O", 0.4696, 0.1471, 0.8072], ["Be", 0.2575, 0.9549, 0.9424], ["Be", 0.1407, 0.1852, 0.8196], ["In", 0.3166, 0.5168, 0.6743], ["O", 0.0746, 0.7945, 0.8736], ["Be", 0.5393, 0.7144, 0.7813], ["O", 0.8515, 0.6756, 0.8338], ["Be", 0.873, 0.0385, 0.7428], ["In", 0.5419, 0.1452, 0.9444], ["O", 0.8569, 0.1945, 0.9568], ["O", 0.9543, 0.4938, 0.6499], ["Be", 0.0065, 0.2655, 0.6661], ["O", 0.0301, 0.1375, 0.746], ["O", 0.0136, 0.6169, 0.7216], ["O", 0.4934, 0.9922, 0.651], ["O", 0.3624, 0.5634, 0.91]]}, "structure_after_r2scan": {"lattice_angstrom": [[9.567, 5.524, 0.0], [-9.567, 5.524, 0.0], [0.0, 0.0, 45.953]], "sites_fractional": [["Ga", 0.9969, 0.5023, 0.6102], ["Ga", 0.1632, 0.8308, 0.6084], ["Ga", 0.9967, 0.0013, 0.6098], ["Ga", 0.1639, 0.3358, 0.6105], ["Ga", 0.3301, 0.6687, 0.61], ["Ga", 0.3363, 0.1663, 0.6109], ["Ga", 0.4956, 0.5039, 0.6109], ["Ga", 0.6663, 0.8403, 0.6107], ["Ga", 0.499, 0.9988, 0.61], ["Ga", 0.6631, 0.3313, 0.611], ["Ga", 0.8254, 0.6644, 0.6122], ["Ga", 0.8348, 0.173, 0.6112], ["N", 0.163, 0.6651, 0.5956], ["N", 0.332, 0.9985, 0.5959], ["N", 0.1685, 0.1683, 0.5977], ["N", 0.3302, 0.5018, 0.5966], ["N", 0.498, 0.8332, 0.5962], ["N", 0.499, 0.3367, 0.5976], ["N", 0.6645, 0.6711, 0.5974], ["N", 0.8339, 0.0062, 0.5964], ["N", 0.6656, 0.1668, 0.5964], ["N", 0.8268, 0.5006, 0.597], ["N", 0.9937, 0.8306, 0.5972], ["N", 0.9999, 0.3376, 0.5958], ["Ga", 0.1661, 0.6658, 0.5536], ["Ga", 0.3337, 1.0, 0.5538], ["Ga", 0.1673, 0.1672, 0.5546], ["Ga", 0.3328, 0.5002, 0.5542], ["Ga", 0.4999, 0.8334, 0.554], ["Ga", 0.5002, 0.334, 0.5546], ["Ga", 0.6668, 0.6675, 0.5546], ["Ga", 0.8333, 0.0013, 0.5542], ["Ga", 0.667, 0.1667, 0.5542], ["Ga", 0.8323, 0.5002, 0.5544], ["Ga", 0.9984, 0.8323, 0.5543], ["Ga", 1.0, 0.3339, 0.554], ["N", 0.0, 0.5, 0.5401], ["N", 0.1667, 0.8333, 0.5401], ["N", 0.0, 0.0, 0.5401], ["N", 0.1667, 0.3333, 0.5401], ["N", 0.3333, 0.6667, 0.5401], ["N", 0.3333, 0.1667, 0.5401], ["N", 0.5, 0.5, 0.5401], ["N", 0.6667, 0.8333, 0.5401], ["N", 0.5, 0.0, 0.5401], ["N", 0.6667, 0.3333, 0.5401], ["N", 0.8333, 0.6667, 0.5401], ["N", 0.8333, 0.1667, 0.5401], ["Ga", 0.0, 0.5, 0.4975], ["Ga", 0.1667, 0.8333, 0.4975], ["Ga", 0.0, 0.0, 0.4975], ["Ga", 0.1667, 0.3333, 0.4975], ["Ga", 0.3333, 0.6667, 0.4975], ["Ga", 0.3333, 0.1667, 0.4975], ["Ga", 0.5, 0.5, 0.4975], ["Ga", 0.6667, 0.8333, 0.4975], ["Ga", 0.5, 0.0, 0.4975], ["Ga", 0.6667, 0.3333, 0.4975], ["Ga", 0.8333, 0.6667, 0.4975], ["Ga", 0.8333, 0.1667, 0.4975], ["N", 0.1667, 0.6667, 0.4836], ["N", 0.3333, 1.0, 0.4836], ["N", 0.1667, 0.1667, 0.4836], ["N", 0.3333, 0.5, 0.4836], ["N", 0.5, 0.8333, 0.4836], ["N", 0.5, 0.3333, 0.4836], ["N", 0.6667, 0.6667, 0.4836], ["N", 0.8333, 1.0, 0.4836], ["N", 0.6667, 0.1667, 0.4836], ["N", 0.8333, 0.5, 0.4836], ["N", 0.0, 0.8333, 0.4836], ["N", 1.0, 0.3333, 0.4836], ["Ga", 0.1667, 0.6667, 0.441], ["Ga", 0.3333, 1.0, 0.441], ["Ga", 0.1667, 0.1667, 0.441], ["Ga", 0.3333, 0.5, 0.441], ["Ga", 0.5, 0.8333, 0.441], ["Ga", 0.5, 0.3333, 0.441], ["Ga", 0.6667, 0.6667, 0.441], ["Ga", 0.8333, 1.0, 0.441], ["Ga", 0.6667, 0.1667, 0.441], ["Ga", 0.8333, 0.5, 0.441], ["Ga", 0.0, 0.8333, 0.441], ["Ga", 1.0, 0.3333, 0.441], ["N", 0.0, 0.5, 0.4271], ["N", 0.1667, 0.8333, 0.4271], ["N", 0.0, 0.0, 0.4271], ["N", 0.1667, 0.3333, 0.4271], ["N", 0.3333, 0.6667, 0.4271], ["N", 0.3333, 0.1667, 0.4271], ["N", 0.5, 0.5, 0.4271], ["N", 0.6667, 0.8333, 0.4271], ["N", 0.5, 0.0, 0.4271], ["N", 0.6667, 0.3333, 0.4271], ["N", 0.8333, 0.6667, 0.4271], ["N", 0.8333, 0.1667, 0.4271], ["Ga", 0.0, 0.5, 0.3845], ["Ga", 0.1667, 0.8333, 0.3845], ["Ga", 0.0, 0.0, 0.3845], ["Ga", 0.1667, 0.3333, 0.3845], ["Ga", 0.3333, 0.6667, 0.3845], ["Ga", 0.3333, 0.1667, 0.3845], ["Ga", 0.5, 0.5, 0.3845], ["Ga", 0.6667, 0.8333, 0.3845], ["Ga", 0.5, 0.0, 0.3845], ["Ga", 0.6667, 0.3333, 0.3845], ["Ga", 0.8333, 0.6667, 0.3845], ["Ga", 0.8333, 0.1667, 0.3845], ["N", 0.1667, 0.6667, 0.3706], ["N", 0.3333, 1.0, 0.3706], ["N", 0.1667, 0.1667, 0.3706], ["N", 0.3333, 0.5, 0.3706], ["N", 0.5, 0.8333, 0.3706], ["N", 0.5, 0.3333, 0.3706], ["N", 0.6667, 0.6667, 0.3706], ["N", 0.8333, 1.0, 0.3706], ["N", 0.6667, 0.1667, 0.3706], ["N", 0.8333, 0.5, 0.3706], ["N", 0.0, 0.8333, 0.3706], ["N", 1.0, 0.3333, 0.3706], ["H", 0.3333, 1.0, 0.3484], ["H", 0.1667, 0.1667, 0.3484], ["H", 0.3333, 0.5, 0.3484], ["H", 0.5, 0.8333, 0.3484], ["H", 0.6667, 0.6667, 0.3484], ["H", 0.6667, 0.1667, 0.3484], ["H", 0.8333, 0.5, 0.3484], ["H", 0.0, 0.8333, 0.3484], ["H", 1.0, 0.3333, 0.3484], ["Ga", 0.005, 0.504, 0.002], ["Ga", 0.1671, 0.8316, 0.0011], ["Ga", 0.0027, 0.9986, 0.0], ["Ga", 0.1731, 0.3343, 0.0001], ["Ga", 0.3284, 0.6642, 0.0009], ["Ga", 0.3347, 0.1598, 0.9984], ["Ga", 0.5018, 0.4999, 0.999], ["Ga", 0.6693, 0.8302, 0.9999], ["Ga", 0.5016, 0.9926, 0.0015], ["Ga", 0.6707, 0.3356, 0.0006], ["Ga", 0.8354, 0.6664, 0.9991], ["Ga", 0.8385, 0.1703, 0.9982], ["N", 0.1681, 0.6684, 0.0162], ["N", 0.3366, 0.9974, 0.0145], ["N", 0.1712, 0.1646, 0.0134], ["N", 0.3369, 0.5012, 0.0138], ["N", 0.5016, 0.8273, 0.0143], ["N", 0.4998, 0.3298, 0.0127], ["N", 0.6685, 0.6642, 0.0141], ["N", 0.8351, 0.0017, 0.0129], ["N", 0.6696, 0.1668, 0.0129], ["N", 0.8343, 0.5003, 0.0142], ["N", 0.0001, 0.832, 0.0141], ["N", 0.0049, 0.3346, 0.0138], ["Ga", 0.1671, 0.6673, 0.0575], ["Ga", 0.3336, 0.9999, 0.0566], ["Ga", 0.1676, 0.1663, 0.056], ["Ga", 0.334, 0.5003, 0.0563], ["Ga", 0.5002, 0.8321, 0.0566], ["Ga", 0.4994, 0.3326, 0.0558], ["Ga", 0.6669, 0.6662, 0.0562], ["Ga", 0.8335, 0.0005, 0.0558], ["Ga", 0.6676, 0.167, 0.0561], ["Ga", 0.8334, 0.5007, 0.0566], ["Ga", 0.9996, 0.8329, 0.0564], ["Ga", 0.0007, 0.3332, 0.0562], ["N", 0.0, 0.5, 0.0704], ["N", 0.1667, 0.8333, 0.0704], ["N", 0.0, 0.0, 0.0704], ["N", 0.1667, 0.3333, 0.0704], ["N", 0.3333, 0.6667, 0.0704], ["N", 0.3333, 0.1667, 0.0704], ["N", 0.5, 0.5, 0.0704], ["N", 0.6667, 0.8333, 0.0704], ["N", 0.5, 0.0, 0.0704], ["N", 0.6667, 0.3333, 0.0704], ["N", 0.8333, 0.6667, 0.0704], ["N", 0.8333, 0.1667, 0.0704], ["Ga", 0.0, 0.5, 0.113], ["Ga", 0.1667, 0.8333, 0.113], ["Ga", 0.0, 0.0, 0.113], ["Ga", 0.1667, 0.3333, 0.113], ["Ga", 0.3333, 0.6667, 0.113], ["Ga", 0.3333, 0.1667, 0.113], ["Ga", 0.5, 0.5, 0.113], ["Ga", 0.6667, 0.8333, 0.113], ["Ga", 0.5, 0.0, 0.113], ["Ga", 0.6667, 0.3333, 0.113], ["Ga", 0.8333, 0.6667, 0.113], ["Ga", 0.8333, 0.1667, 0.113], ["N", 0.1667, 0.6667, 0.127], ["N", 0.3333, 1.0, 0.127], ["N", 0.1667, 0.1667, 0.127], ["N", 0.3333, 0.5, 0.127], ["N", 0.5, 0.8333, 0.127], ["N", 0.5, 0.3333, 0.127], ["N", 0.6667, 0.6667, 0.127], ["N", 0.8333, 1.0, 0.127], ["N", 0.6667, 0.1667, 0.127], ["N", 0.8333, 0.5, 0.127], ["N", 0.0, 0.8333, 0.127], ["N", 1.0, 0.3333, 0.127], ["Ga", 0.1667, 0.6667, 0.1696], ["Ga", 0.3333, 1.0, 0.1696], ["Ga", 0.1667, 0.1667, 0.1696], ["Ga", 0.3333, 0.5, 0.1696], ["Ga", 0.5, 0.8333, 0.1696], ["Ga", 0.5, 0.3333, 0.1696], ["Ga", 0.6667, 0.6667, 0.1696], ["Ga", 0.8333, 1.0, 0.1696], ["Ga", 0.6667, 0.1667, 0.1696], ["Ga", 0.8333, 0.5, 0.1696], ["Ga", 0.0, 0.8333, 0.1696], ["Ga", 1.0, 0.3333, 0.1696], ["N", 0.0, 0.5, 0.1835], ["N", 0.1667, 0.8333, 0.1835], ["N", 0.0, 0.0, 0.1835], ["N", 0.1667, 0.3333, 0.1835], ["N", 0.3333, 0.6667, 0.1835], ["N", 0.3333, 0.1667, 0.1835], ["N", 0.5, 0.5, 0.1835], ["N", 0.6667, 0.8333, 0.1835], ["N", 0.5, 0.0, 0.1835], ["N", 0.6667, 0.3333, 0.1835], ["N", 0.8333, 0.6667, 0.1835], ["N", 0.8333, 0.1667, 0.1835], ["Ga", 0.0, 0.5, 0.2261], ["Ga", 0.1667, 0.8333, 0.2261], ["Ga", 0.0, 0.0, 0.2261], ["Ga", 0.1667, 0.3333, 0.2261], ["Ga", 0.3333, 0.6667, 0.2261], ["Ga", 0.3333, 0.1667, 0.2261], ["Ga", 0.5, 0.5, 0.2261], ["Ga", 0.6667, 0.8333, 0.2261], ["Ga", 0.5, 0.0, 0.2261], ["Ga", 0.6667, 0.3333, 0.2261], ["Ga", 0.8333, 0.6667, 0.2261], ["Ga", 0.8333, 0.1667, 0.2261], ["N", 0.1667, 0.6667, 0.24], ["N", 0.3333, 1.0, 0.24], ["N", 0.1667, 0.1667, 0.24], ["N", 0.3333, 0.5, 0.24], ["N", 0.5, 0.8333, 0.24], ["N", 0.5, 0.3333, 0.24], ["N", 0.6667, 0.6667, 0.24], ["N", 0.8333, 1.0, 0.24], ["N", 0.6667, 0.1667, 0.24], ["N", 0.8333, 0.5, 0.24], ["N", 0.0, 0.8333, 0.24], ["N", 1.0, 0.3333, 0.24], ["H", 0.3333, 1.0, 0.2622], ["H", 0.1667, 0.1667, 0.2622], ["H", 0.3333, 0.5, 0.2622], ["H", 0.5, 0.8333, 0.2622], ["H", 0.6667, 0.6667, 0.2622], ["H", 0.6667, 0.1667, 0.2622], ["H", 0.8333, 0.5, 0.2622], ["H", 0.0, 0.8333, 0.2622], ["H", 1.0, 0.3333, 0.2622], ["O", 0.7547, 0.2156, 0.8084], ["O", 0.1935, 0.2339, 0.9044], ["O", 0.1014, 0.3897, 0.7578], ["Be", 0.7087, 0.6029, 0.8192], ["Be", 0.5054, 0.1395, 0.6613], ["O", 0.0686, 0.3923, 0.9127], ["In", 0.869, 0.4478, 0.8025], ["O", 0.5566, 0.8912, 0.6984], ["O", 0.1961, 0.5445, 0.706], ["In", 0.6031, 0.6394, 0.8785], ["O", 0.1545, 0.3458, 0.6506], ["O", 0.8163, 0.3853, 0.6933], ["O", 0.9752, 0.8022, 0.7532], ["O", 0.1403, 0.0263, 0.8066], ["O", 0.6227, 0.1442, 0.9029], ["O", 0.3335, 0.311, 0.8115], ["O", 0.5582, 0.0175, 0.8464], ["Be", 0.2639, 0.7736, 0.6638], ["Be", 0.6227, 0.1653, 0.8298], ["In", 0.0528, 0.2831, 0.8735], ["In", 0.4903, 0.3084, 0.8392], ["In", 0.2995, 0.545, 0.7455], ["O", 0.6842, 0.4628, 0.8018], ["O", 0.7861, 0.688, 0.9009], ["O", 0.5381, 0.0083, 0.7566], ["O", 0.8031, 0.9172, 0.7193], ["Be", 0.8308, 0.3422, 0.6606], ["O", 0.7605, 0.9312, 0.84], ["In", 0.3021, 0.0473, 0.78], ["Be", 0.1538, 0.6804, 0.9491], ["In", 0.3514, 0.5056, 0.8255], ["In", 0.4329, 0.0378, 0.8783], ["O", 0.6861, 0.3425, 0.9584], ["In", 0.7766, 0.7686, 0.7562], ["O", 0.5739, 0.7743, 0.7486], ["In", 0.7239, 0.0101, 0.8798], ["In", 0.0256, 0.1717, 0.9368], ["In", 0.6305, 0.2114, 0.7695], ["In", 0.5141, 0.4283, 0.7762], ["In", 0.3997, 0.2645, 0.7103], ["In", 0.425, 0.9566, 0.7187], ["O", 0.0107, 0.8437, 0.6969], ["In", 0.8399, 0.8429, 0.935], ["In", 0.6777, 0.5076, 0.9331], ["In", 0.9129, 0.6102, 0.8741], ["Be", 0.6232, 0.8149, 0.7149], ["O", 0.8434, 0.2216, 0.871], ["Be", 0.1907, 0.68, 0.7195], ["O", 0.3208, 0.683, 0.65], ["O", 0.6643, 0.818, 0.9596], ["O", 0.3013, 0.6724, 0.9612], ["O", 0.8266, 0.6698, 0.9591], ["Be", 0.1853, 0.5505, 0.9088], ["O", 0.6797, 0.7155, 0.7994], ["O", 0.3478, 0.1586, 0.8679], ["Be", 0.7359, 0.2813, 0.8808], ["In", 0.3433, 0.4159, 0.9276], ["O", 0.3614, 0.1406, 0.6504], ["O", 0.2429, 0.9759, 0.7366], ["O", 0.0212, 0.5427, 0.9631], ["In", 0.1688, 0.9987, 0.6701], ["In", 0.8984, 0.3829, 0.9359], ["O", 0.6786, 0.8805, 0.65], ["O", 0.249, 0.8549, 0.8018], ["O", 0.1948, 0.1624, 0.6983], ["O", 0.4001, 0.4639, 0.7168], ["O", 0.141, 0.6611, 0.9137], ["O", 0.1925, 0.4678, 0.854], ["O", 0.982, 0.512, 0.8413], ["Be", 0.6381, 0.8086, 0.8229], ["Be", 0.6574, 0.3369, 0.6868], ["O", 0.598, 0.4398, 0.6922], ["O", 0.0241, 0.635, 0.7837], ["O", 0.0558, 0.2159, 0.8015], ["O", 0.8661, 0.2235, 0.6503], ["O", 0.5168, 0.9792, 0.9615], ["Be", 0.6089, 0.9209, 0.7669], ["O", 0.7799, 0.0044, 0.7693], ["O", 0.8219, 0.3668, 0.758], ["Be", 0.069, 0.2472, 0.7687], ["O", 0.1601, 0.8158, 0.6487], ["O", 0.9958, 0.9965, 0.65], ["O", 0.4209, 0.5542, 0.7817], ["O", 0.6338, 0.6845, 0.6958], ["O", 0.2368, 0.6243, 0.8112], ["In", 0.4856, 0.7952, 0.94], ["O", 0.5168, 0.4511, 0.9018], ["Be", 0.5778, 0.5457, 0.7154], ["O", 0.2609, 0.7115, 0.7521], ["O", 0.1912, 0.3278, 0.9606], ["In", 0.849, 0.0937, 0.8109], ["Be", 0.1302, 0.541, 0.836], ["In", 0.8271, 0.8569, 0.6765], ["Be", 0.9912, 0.6697, 0.7536], ["Be", 0.5797, 0.9227, 0.666], ["O", 0.6571, 0.2927, 0.6511], ["O", 0.2993, 0.9441, 0.9134], ["O", 0.5053, 0.4919, 0.9591], ["O", 0.8022, 0.4297, 0.9012], ["O", 0.4882, 0.5235, 0.6506], ["O", 0.5162, 0.1667, 0.6964], ["O", 0.8779, 0.016, 0.9083], ["O", 0.1711, 0.8265, 0.9612], ["In", 0.9503, 0.6311, 0.6805], ["Be", 0.1923, 0.698, 0.7844], ["O", 0.4912, 0.7064, 0.8484], ["O", 0.4518, 0.2423, 0.754], ["O", 0.5487, 0.8392, 0.7985], ["In", 0.0627, 0.8288, 0.825], ["O", 0.5724, 0.8183, 0.8982], ["In", 0.3954, 0.8324, 0.8268], ["Be", 0.2078, 0.7958, 0.893], ["In", 0.9664, 0.393, 0.7247], ["O", 0.1185, 0.1607, 0.8522], ["O", 0.0052, 0.9968, 0.9599], ["O", 0.6516, 0.2828, 0.8536], ["O", 0.5655, 0.5243, 0.8405], ["Be", 0.0832, 0.8876, 0.7289], ["Be", 0.2179, 0.167, 0.8764], ["Be", 0.6227, 0.5694, 0.67], ["O", 0.2596, 0.8022, 0.6961], ["O", 0.6523, 0.5615, 0.7448], ["Be", 0.0825, 0.1859, 0.7135], ["O", 0.3365, 0.8031, 0.8726], ["O", 0.7917, 0.6545, 0.6543], ["O", 0.0021, 0.2494, 0.699], ["O", 0.3425, 0.1173, 0.9583], ["Be", 0.4207, 0.7264, 0.8807], ["O", 0.4929, 0.1571, 0.8069], ["Be", 0.2551, 0.9622, 0.9442], ["Be", 0.1556, 0.1702, 0.8186], ["In", 0.3164, 0.5138, 0.6745], ["O", 0.098, 0.7991, 0.8694], ["Be", 0.5432, 0.71, 0.7809], ["O", 0.8542, 0.6813, 0.8358], ["Be", 0.8742, 0.0347, 0.7425], ["In", 0.5329, 0.15, 0.9413], ["O", 0.8662, 0.2024, 0.9581], ["O", 0.9592, 0.4964, 0.6495], ["Be", 0.0078, 0.265, 0.6659], ["O", 0.0318, 0.1327, 0.7449], ["O", 0.0198, 0.6184, 0.7236], ["O", 0.5068, 0.9997, 0.6507], ["O", 0.345, 0.5963, 0.9052]]}, "definitions": "The barrier for holes is the channel's valence edge less the insulator's, and that for electrons is the insulator's conduction edge less the channel's. By our own rule, the glass's valence edge passes over one filled level for every 20 anions, which in oxides usually puts it 0.2 to 0.7 eV under the highest, and with nitrogen can put it further. Its conduction edge passes over up to as many empty levels that are spread over fewer than ten atoms.", "run_times": ["r²SCAN and HSE06 on the channel's crystal (4 atoms): 11 s on 16 vCPUs (Intel Xeon).", "melt, quench and vibrations of the glass with PET-MAD, 6 runs (126 atoms): 3,233 to 3,414 s each on 4 vCPUs (AMD EPYC).", "r²SCAN relaxation of the glass in the DFT code, 6 runs (126 atoms): 180 to 703 s each on 16 vCPUs (AMD EPYC, Intel Xeon).", "levels of the glass in the DFT code, once with HSE06 and twice with dielectric-dependent PBE0, 6 runs (126 atoms): 231 to 621 s each on 16 vCPUs (AMD EPYC, Intel Xeon).", "melt and quench of the insulator on the channel with PET-MAD, 10 runs (312 atoms): 873 to 2,025 s each on 16 vCPUs (AMD EPYC, Intel Xeon).", "r²SCAN relaxation of the stack in the DFT code, 10 runs (402 atoms): 363 to 911 s each on 16 vCPUs (AMD EPYC, Intel Xeon)."]}